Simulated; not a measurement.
{"formula": "Y2Ti2O7", "space_group": "Fd-3m", "property": "infrared spectrum", "method": {"name": "r²SCAN, from the harmonic vibrations at Γ and the Born charges", "program": "dft", "known_error": "In our tests of r²SCAN on 200 measured infrared and Raman lines of 41 crystals, half of the frequencies were within 1.6% and nine in ten within 7%, soft ones worst, but no intensity was compared with a measurement."}, "notes": ["By symmetry, the optical modes are A1g + Eg + 4T2g, seen in Raman spectra alone; 7T1u, seen in infrared spectra alone; and 3A2u + 3Eu + 2T1g + 4T2u, seen in neither.", "The lines are at their harmonic, transverse frequencies. Stability away from Γ wasn't calculated. Only some are described one by one, mostly the strongest. Intensities are areas, averaged over directions and for a mole of the formula as it's written. A relative one has the largest as 100, and is null where symmetry forbids the line. Only the main shares of the kinetic energy are given. A line with no motion named may still stretch bonds.", "The remaining notes are on the crystal's structure and ground state.", "A real form can lie above another if it is made at high pressure or temperature. DFT can also misrank two forms, as r²SCAN puts rutile above anatase, and hcp Co above bcc.", "In a wide-gap oxide of Ti, V, Nb, Ta, Mo or W, the gap in r²SCAN is typically 0 to 15% below the measured edge of absorption, by our tests."], "structure": {"origin_choice": 2, "cell": {"a": 10.095}, "sites": [["Y", "16c", 0, 0, 0], ["Ti", "16d", 0.5, 0.5, 0.5], ["O", "8a", 0.125, 0.125, 0.125], ["O", "48f", 0.4204, 0.125, 0.125]], "relaxed_in": "r²SCAN", "starting_structure": "a measured one from the Crystallography Open Database"}, "values": {"infrared_active_lines": 7, "strongest_line_cm-1": 128, "its_intensity_km_per_mol": 6718, "total_intensity_km_per_mol": 19272, "highest_polar_longitudinal_frequency_cm-1": 732, "lines": [{"frequency_cm-1": 34, "symmetry": "T2u", "relative_intensity": null, "raman_active": false, "kinetic_energy": "Y 64%, Ti 36%"}, {"frequency_cm-1": 62, "symmetry": "T1u", "relative_intensity": 63, "raman_active": false, "kinetic_energy": "Ti 79%, Y 16%"}, {"frequency_cm-1": 128, "symmetry": "T1u", "relative_intensity": 100, "raman_active": false, "kinetic_energy": "Y 59%, O 40%"}, {"frequency_cm-1": 187, "symmetry": "T1u", "relative_intensity": 27, "raman_active": false, "kinetic_energy": "O 56%, Y 39%"}, {"frequency_cm-1": 250, "symmetry": "T1u", "relative_intensity": 18, "raman_active": false, "kinetic_energy": "O 78%, Y 20%"}, {"frequency_cm-1": 367, "symmetry": "T1u", "relative_intensity": 66, "raman_active": false, "kinetic_energy": "Ti 59%, O 38%", "motion": "stretches Ti–O"}, {"frequency_cm-1": 445, "symmetry": "T1u", "relative_intensity": 7, "raman_active": false, "kinetic_energy": "O 86%"}, {"frequency_cm-1": 544, "symmetry": "T1u", "relative_intensity": 6, "raman_active": false, "kinetic_energy": "O 69%, Ti 28%", "motion": "stretches Ti–O"}, {"frequency_cm-1": 785, "symmetry": "T2g", "relative_intensity": null, "raman_active": true, "kinetic_energy": "O 100%", "motion": "stretches Ti–O"}], "all_absorbing_lines_cm-1": [62, 128, 187, 250, 367, 445, 544], "their_relative_intensities": [63, 100, 27, 18, 66, 7, 6]}, "ground_state": {"method": "r²SCAN", "program": "dft", "energy_above_hull_meV_per_atom": 9, "magnetic_order": "none"}, "notes_on_the_results": {"notes": ["The Born charges, as means over directions and each element's atoms, are 3.92 for Y, 6.48 for Ti and −2.97 for O. A flat surface's strongest phonon polariton, at which the permittivity is −1, lies at 682 cm⁻¹.", "The remaining notes are on the crystal's structure and ground state.", "The crystal lies 9 meV per atom above another structure of this formula, one built by analogy with a form of Nd₂Ti₂O₇, in space group P2_1."]}, "run_times": {"this_property": ["r²SCAN DFPT Γ-point phonons, permittivity and Born charges with their ground state (22 atoms, 4×4×4 k-mesh, 6×6×6 k-mesh for the field's response in a reduced basis): 8.6 min on 16 vCPUs (Intel Xeon)."]}}